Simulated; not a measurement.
{"formula": "Ce4As3", "space_group": "I-43d", "property": "Raman spectrum", "method": {"name": "harmonic modes at Γ, from force constants by displacements in r²SCAN+rVV10", "program": "The DFT code, with our own scripts for the modes and their symmetries", "known_error": "In our tests on 8 metals, half of 23 measured Raman lines were met within 2.1%, but three were 13 to 15% off."}, "notes": ["Only a few kinds of bond are examined in naming a mode's motion, so it may also stretch others.", "The lines' areas aren't calculated.", "Scattering by magnons is left out.", "The k-points can move a metal's low modes far: in our tests a denser mesh raised one by half in one metal, and made a large imaginary one real in another.", "The remaining notes are on the crystal's structure and ground state.", "r²SCAN leaves the 4f electron of trivalent Ce at the Fermi level, which can make an insulator a metal. A partly filled 4f shell has several states in r²SCAN, and a calculation can end in one that is up to 0.1 eV per atom above the lowest.", "r²SCAN+rVV10 can give a metal moments that are too large, or that the real one lacks, and can choose the wrong order."], "caution": "Some of these results are doubtful; see the notes after them.", "values": {"lines_allowed_by_symmetry": 9, "strongest_line_cm-1": null, "strongest_line_percent_of_area": null, "strongest_line_efficiency_1e-9_per_cm_per_sr": null, "total_efficiency_1e-9_per_cm_per_sr": null, "lines": [{"frequency_cm-1": 73, "symmetry": "T2", "kinetic_energy_and_motion": "Ce 87%"}, {"frequency_cm-1": 100, "symmetry": "A1", "kinetic_energy_and_motion": "Ce 100%"}, {"frequency_cm-1": 103, "symmetry": "E", "kinetic_energy_and_motion": "As 75%, Ce 25%"}, {"frequency_cm-1": 104, "symmetry": "T2", "kinetic_energy_and_motion": "Ce 93%"}, {"frequency_cm-1": 107, "symmetry": "E", "kinetic_energy_and_motion": "Ce 99%"}, {"frequency_cm-1": 119, "symmetry": "T2", "kinetic_energy_and_motion": "As 88%; stretches Ce–As"}, {"frequency_cm-1": 125, "symmetry": "E", "kinetic_energy_and_motion": "Ce 75%, As 25%; stretches Ce–As"}, {"frequency_cm-1": 171, "symmetry": "T2", "kinetic_energy_and_motion": "As 80%, Ce 20%; stretches Ce–As"}, {"frequency_cm-1": 172, "symmetry": "T2", "kinetic_energy_and_motion": "As 83%, Ce 17%; stretches Ce–As"}], "optical_modes_by_where_symmetry_allows_them": {"Raman": "A1 + 3E", "Raman and infrared": "5T2", "neither Raman nor infrared": "2A2 + 5T1"}}, "structure": {"cell": {"a": 9.064}, "sites": [["Ce", "16c", 0.0688, 0.0688, 0.0688], ["As", "12a", 0.375, 0, 0.25]], "relaxed_in": "r²SCAN+rVV10", "starting_structure": "a calculated one from the Materials Project"}, "ground_state": {"method": "r²SCAN+rVV10", "program": "dft", "energy_above_hull_meV_per_atom": 19, "magnetic_order": "ferromagnetic", "kind_of_order_is_decided_in_this_method": false}, "notes_on_the_results": {"notes": ["In r²SCAN+rVV10 the crystal has no gap, so any laser would be in resonance.", "Its harmonic spectrum, by frozen waves, isn't settled, since shifts of the atoms by about 0.003 Å changed the energy or the moments by more than harmonic forces allow. So its stability isn't known, and the same may have spoilt the numbers here.", "The remaining notes are on the crystal's structure and ground state.", "The magnetic order is undecided, since the states that were compared may fill their orbitals differently."]}, "run_times": {"this_property": ["r²SCAN+rVV10 finite-difference Γ-point phonons with their ground state (14 atoms, 7×7×7 k-mesh, spin-polarised): 53 min on 16 vCPUs (Intel Xeon)."]}}